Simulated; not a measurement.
{"formula": "MgHfO3", "space_group": "R3c", "property": "Seebeck coefficient against doping and temperature", "of": {"carriers": "holes"}, "method": {"name": "Boltzmann equation at a constant relaxation time, on HSE06's bands with spin–orbit coupling, as our own script fitted them to its levels and r²SCAN's", "program": "The DFT code and BoltzTraP2 26.3.1"}, "notes": ["BoltzTraP2 interpolated the bands from 184 k-points that symmetry leaves distinct, and misses further points near the edges by about 1 meV.", "Each mass is that of one parabolic band with as many holes and the same conductivity or Seebeck coefficient.", "The values without an axis are for grains of all orientations side by side.", "While one sign of carrier conducts, the coefficient depends on how the relaxation time changes with energy, and not on its length. The second set of values has scattering in proportion to the density of states, which in doped crystals missed measurements by more, nearly always falling short, and sometimes had the wrong sign.", "Doping only moves the Fermi level in the static crystal's bands, which is crude at 10²¹ per cm³. Phonon drag and polarons are left out, and whether the crystal can be so doped or so heated isn't calculated.", "The remaining notes are on the crystal's structure and ground state.", "The gap in r²SCAN is typically 20 to 30% too narrow, by our tests."], "caution": "Some of these results are doubtful; see the notes after them.", "values": {"net_doping_per_cm3": [1e+18, 1e+19, 1e+20, 1e+21], "seebeck_coefficient_microvolt_per_K": {"300 K": [711, 513, 318, 154], "600 K": [830, 632, 434, 244], "900 K": [881, 683, 485, 289]}, "seebeck_coefficient_with_scattering_by_density_of_states_microvolt_per_K": {"300 K": [636, 437, 241, 60], "600 K": [739, 540, 343, 153], "900 K": [805, 607, 409, 216]}, "seebeck_coefficient_by_axis_microvolt_per_K": {"a": {"300 K": [701, 502, 308, 144], "600 K": [822, 624, 427, 238], "900 K": [877, 679, 481, 286]}, "c": {"300 K": [734, 536, 341, 174], "600 K": [844, 646, 448, 256], "900 K": [887, 689, 491, 294]}}, "conductivity_over_relaxation_time_1e18_per_ohm_m_s": {"300 K": [0.0091, 0.091, 0.9, 7.9], "600 K": [0.0059, 0.059, 0.58, 5.4], "900 K": [0.0042, 0.042, 0.42, 4.0]}, "conductivity_over_relaxation_time_by_axis_1e18_per_ohm_m_s": {"a": {"300 K": [0.0096, 0.096, 0.94, 7.8], "600 K": [0.0057, 0.057, 0.56, 5.2], "900 K": [0.004, 0.04, 0.4, 3.8]}, "c": {"300 K": [0.0082, 0.082, 0.83, 8.0], "600 K": [0.0062, 0.062, 0.62, 5.9], "900 K": [0.0047, 0.047, 0.47, 4.5]}}, "fermi_level_below_the_valence_band_top_eV": {"300 K": [-0.15, -0.09, -0.03, 0.05], "600 K": [-0.37, -0.26, -0.14, -0.01], "900 K": [-0.63, -0.45, -0.27, -0.09]}, "conductivity_mass_in_electron_masses": {"300 K": [3.1, 3.1, 3.1, 3.6], "600 K": [4.8, 4.8, 4.8, 5.2], "900 K": [6.6, 6.6, 6.7, 7.0]}, "seebeck_mass_in_electron_masses": {"300 K": [5.4, 5.4, 5.5, 6.4], "600 K": [6.8, 6.8, 6.8, 7.0], "900 K": [6.7, 6.7, 6.7, 6.7]}, "highest_power_factor_over_relaxation_time_1e10_W_per_m_K2_s": {"300 K": 19, "600 K": 32, "900 K": 34}, "doping_at_that_power_factor_per_cm3": {"300 K": 1e+21, "600 K": 1e+21, "900 K": 1e+21}, "seebeck_coefficient_at_that_power_factor_microvolt_per_K": {"300 K": 154, "600 K": 244, "900 K": 289}, "gap_of_these_bands_eV": 6.9}, "structure": {"cell": {"a": 5.262, "c": 14.206}, "sites": [["Mg", "6a", 0, 0, 0], ["Hf", "6a", 0, 0, 0.2106], ["O", "18b", 0.0345, 0.3618, 0.2739]], "relaxed_in": "r²SCAN", "starting_structure": "a calculated one, made by putting other elements into a structure from the Materials Project or the Crystallography Open Database and relaxing it with the learned potential PET-OMat"}, "ground_state": {"method": "r²SCAN", "program": "dft", "energy_above_hull_meV_per_atom": 32, "magnetic_order": "none"}, "notes_on_the_results": {"notes": ["The bands are r²SCAN's, corrected by a fit to HSE06's own levels at 40 k-points. Near the edges the fit misses a point that is left out of it by about 3 meV, on average.", "The bands have a gap of 6.90 eV, against a gap of 5.84 eV in r²SCAN with spin–orbit coupling.", "Within 0.3 eV of their top, the valence bands have maxima at Γ (one valley), at Γ (one valley, 0.04 eV lower), at Γ (one valley, 0.14 eV lower), at the zone-boundary point k = (0.5, 0, 0.5) (3 valleys, in one spin–orbit branch, 0.16 eV lower) and further off at other points. Here k is in the reciprocal axes of the conventional cell. Valleys with a barrier of under 15 meV between them count as one. Where the coupling parts the spins, a valley that is named for a point may lie beside it.", "The highest power factor is sought among the dopings of 10¹⁷ to 10²¹ per cm³ that give the coefficient the carriers' own sign, and leave the Fermi level within 0.5 eV of the gap. At 300, 600 and 900 K it is still rising at one of those limits."], "on_the_method": {"known_error": "In our only tests with gaps over 1 eV in r²SCAN, on three oxides and TiCoSb, whose gaps reach 2.2 eV, it fell short of all 14 measured coefficients, typically by a third."}}, "run_times": {"this_property": ["r²SCAN+SOC single point with band energies, 3 runs (10 atoms, 108 k-points): from 17 s (bands at 44 k-points) to 27 s (bands at 105 k-points) on 16 vCPUs (AMD EPYC), summing to 67 s.", "r²SCAN+SOC single point with band energies, 4 runs (10 atoms, 108 k-points): from 18 s (bands at 3 k-points) to 23 s (bands at 10 k-points) on 4 vCPUs (AMD EPYC), summing to 79 s.", "Gaussian-process model of a hybrid's correction to the bands, 3 runs: 2 s each on 4 vCPUs, summing to 6 s.", "HSE06+SOC single point with band energies, 2 runs (10 atoms, 50 k-points, light settings): 1.7 min (bands at 12 k-points) and 1.8 min (bands at 18 k-points) on 16 vCPUs.", "BoltzTraP2, band interpolation and Boltzmann transport (10 atoms, 24 bands, 184 irreducible k-points): 17 s on 4 vCPUs (Intel Xeon).", "BoltzTraP2, band interpolation and search for valleys (10 atoms, 24 bands, 184 irreducible k-points): 4 s on 4 vCPUs (Intel Xeon).", "Together these used 81 vCPU-minutes."]}}